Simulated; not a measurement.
{"formula": "BaCa3Zn2", "space_group": "C2/m", "property": "Bader charges", "method": {"name": "r²SCAN, with Bader's analysis of the density", "program": "our DFT code", "known_error": "In our tests on over 100 crystals, our DFT code's and VASP's mean charges of an element differed by 0.01 e in the median, and by about 0.3 e at most, in perchlorates, where our DFT code's match a calculation with all the electrons."}, "notes": ["Sites are numbered by element in the order of the structure's list, and are given only where an element's atoms differ by 0.05 e or more.", "A Bader charge is not an oxidation state: in a salt it's usually smaller, and in an alloy it also counts how the atoms share the space.", "Our own script averages the atoms' charges, and gives any maximum of the density on a bond between two like atoms of a non-metal or metalloid to those atoms.", "The remaining notes are on the crystal's structure and ground state.", "r²SCAN can give a metal moments that are too large, or that the real one lacks, and can choose the wrong order."], "caution": "Some of these results are doubtful; see the notes after them.", "structure": {"cell": {"a": 18.066, "b": 4.412, "c": 12.884, "beta": 122.98}, "sites": [["Ba", "4i", 0.1513, 0, 0.2271], ["Ca", "4i", 0.1481, 0, 0.7431], ["Ca", "4i", 0.4145, 0, 0.5508], ["Ca", "4i", 0.4173, 0, 0.0778], ["Zn", "4i", 0.2325, 0, 0.5381], ["Zn", "4i", 0.2345, 0, 0.0349]], "relaxed_in": "r²SCAN", "starting_structure": "a calculated one from the Alexandria database"}, "values": {"mean_charges_e": null}, "ground_state": {"method": "r²SCAN", "program": "our DFT code", "energy_above_hull_meV_per_atom": 35, "magnetic_order": "ferromagnetic", "kind_of_order_is_decided_in_this_method": false}, "notes_on_the_results": {"notes": ["A run for this analysis departs from the ground state's: a moment differs by 0.23 μB. So one of the two isn't converged, or they are in different states. For that reason its figures, which follow, don't count as the crystal's values.", "Bader charges, in e, as each element's mean: Ba +0.87, Ca +0.81 and Zn −1.53.", "The density has maxima away from the nuclei, whose 0.23 electrons per formula unit belong to no atom.", "Where an element's atoms differ, their charges by site are: Ca1 +1.13, Ca2 +0.86, Ca3 +0.43, Zn1 −1.39 and Zn2 −1.68.", "The atoms' regions have mean volumes, in Å³, of: Ba 37.6, Ca 30.2 and Zn 41.1. They leave out 2% of the cell, where the density is under 0.001 electrons per bohr³ or belongs to no atom.", "The remaining notes are on the crystal's structure and ground state.", "Another structure of this formula, one from OQMD in space group P4mm, lies 13 meV per atom below the crystal.", "The magnetic order is undecided, since no order with opposed spins was tried."]}, "run_times": {"this_property": ["Our DFT code, r²SCAN single point with Bader charges (12 atoms, 240 k-points, spin-polarised): 4.8 min on 16 vCPUs (Intel Xeon)."]}}